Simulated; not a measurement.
{"title": "Electromigration: the electrons' wind on Al as it jumps into a vacancy of CuAl2", "method": "Plane-wave PAW DFT, at 570 eV with a Fermi–Dirac smearing of 0.1 eV and no spin–orbit coupling, in a cell of 96 sites at the cold lattice. r²SCAN relaxed this named jump's ends, from shaken starts, and its path, by a nudged elastic band of five images that also tried three routes to the side, and searched its start and top for lower electronic states. Other routes through the crystal weren't searched here. On a spline through that band, and with no further relaxation, 11 images (half of them by symmetry) gave self-consistent Hamiltonians on 4×4×4 k-points, which the program projected on s, p and d orbitals on 2×2×2. The highest energy is that of a parabola through the top three. The wind is from our own script, and not from that program. It sets each Hamiltonian into the infinite crystal, solves for the scattered waves at the Fermi level (broadened by 0.06 eV) to all orders, fills them as a current would with one relaxation time for all, and sums their work on the atom and its yielding neighbours. Between images it interpolates the Hamiltonians by a cubic, and takes more points of that wherever the force peaks. PBEsol, RPBE and LAK take the same path, scaled to each one's own volume of the crystal, and start from the same spin state. This is a jump in the bulk, whereas atoms in a thin line mostly move along its boundaries and faces. LAK's energies aren't given.", "our tests": "From cells of 64 sites to ones of 108 or 125, r²SCAN's K changed by 1 to 11% for the own atoms of Al, Cu and Mo, by 9 µΩ·cm (over half of a value near zero) for Rh's, and by 40% for Ni in NiAl. From about 100 sites to twice as many, it changed by 7% for that jump and by 4% for one of Al in CuAl2. Twice as many images changed it by 2% or less for Mn in Cu and Nb in Al3Nb, by 3 and 12 µΩ·cm (17% and nearly all, of values near zero) for Ir in IrAl and Rh in RhSi, and by 6 to 48% for Co in Cu, Rh, Ir, W and Co2Si, whose electronic state seems to switch on the way. A band of 11 images changed it by at most 5% in five crooked jumps, and twice the broadening raised Mo's by 11%. On unrelaxed jumps in PBEsol, a rough second route through the program's own linear response gave the force at the top within about 15% in Cu and Al and 35% in Mo. The single relaxation time is untested, and matters most where electrons and holes nearly cancel.", "lab check": "This method missed its lab check. Against 14 firmly measured effective charges times resistivities, nearly all in noble or simple metals, the main method had the wrong sign in 1 (sodium, whose cold cell distorted), and erred by a factor of 1.7 on average, with a wrong sign counted as tenfold. Against 14 less certain ones it had the wrong sign in 4, and the factor was 3.3. In transition metals its sign was wrong in 3 of 4. Most measurements include the direct force, and laboratories differ severalfold. We found none for Ru, Mo, Rh, Ir, W or a compound.", "host": {"formula": "CuAl2", "structure": "θ phase", "space group": "I4/mcm (140)", "a, b and c in r²SCAN, Å": [6.001, 6.001, 4.8]}, "jump": {"sites": "from the Al site to another", "length, Å": 3.07, "in units of a, b and c": [-0.32, 0.0, -0.5], "its path, in r²SCAN": "With its copies this jump leads only along chains. By itself it then carries matter only that way, so K along the jump needn't be that of the drift."}, "result": {"about": "K is the current's work over the whole jump, divided by the jump's length, the charge e and the current density. It's negative where the atom is pushed along the electrons' flow, towards the anode, and K over the metal's resistivity is the wind's part of this jump's effective charge Z*. The field's direct force isn't in it. An element's measured Z* combines all the jumps that carry it through the crystal, and a solute's also has the flow of vacancies around it.", "the wind's coefficient K, in µΩ·cm, for a current along the jump": {"r²SCAN": -99, "PBEsol": -95, "RPBE": -103, "LAK": -106}, "K with the Fermi level 0.05 eV lower and higher, in r²SCAN": [-98, -100], "direction": "As calculated, with the current along the jump, the wind pushes it along the electrons' flow in each method, and their range is 11% of their mean.", "K for other currents, over the jump's length in their direction, in r²SCAN": {"along c": -91, "across c": -111}, "the size of its mean force at 10 MA/cm², in r²SCAN, eV/µm": 0.099, "the highest energy over the start, with no current, eV": {"r²SCAN": 1.16, "PBEsol": 1.1, "RPBE": 0.95}, "rates": {"about": "The common logarithm of (kT/h) exp(−E/kT), per second, for this jump once the vacancy is there, with the highest energy as E. The prefactor is assumed, so it may be a power of ten or two off. In our tests, larger cells changed such barriers by up to 7%, or by up to about 2.5 powers of ten at 105 °C.", "105 °C": {"r²SCAN": -2.6, "PBEsol": -1.8, "RPBE": 0.2}, "400 °C": {"r²SCAN": 4.5, "PBEsol": 4.9, "RPBE": 6.0}}}, "along the path, in r²SCAN": {"the atom's progress along the jump at each image, Å": [0.01, 0.26, 0.54, 0.87, 1.2, 1.53, 1.86, 2.19, 2.52, 2.8, 3.05], "energy at each image, eV": [0.0, 0.11, 0.39, 0.76, 1.05, 1.16, 1.05, 0.76, 0.39, 0.11, 0.0], "K in each stretch between images, µΩ·cm": [-51, -85, -113, -120, -117, -117, -120, -113, -85, -50], "its nearest atoms in r²SCAN, Å": {"at the start": ["1 Cu at 2.55", "2 Cu at 2.56", "1 Cu at 2.57", "1 Al at 2.69", "1 Al at 2.85", "1 Al at 2.86"], "at the top": ["1 Cu at 2.32", "2 Al at 2.62", "2 Al at 2.73"]}, "the whole defect's resistivity, µΩ·cm per at.%": {"by our script, with Ziman's formula, along the jump": {"at the start": 6.57, "at the middle image": 7.69}, "at the start, as a mean over directions": {"by that formula": 6.85, "by the program's own solver, in r²SCAN": 6.65}}}, "series": ["The electrons' wind on the host atoms in conductors for wiring"], "structures, in r²SCAN": {"crystal": {"primitive vectors, Å": [[0.0, 0.0, -4.8004], [3.0007, -3.0007, -2.4002], [-3.0007, -3.0007, 2.4002]], "atoms, Å": ["Cu 0 0 -1.2001", "Cu 0 0 -3.6003", "Al 0.9557 -2.045 -2.4002", "Al -0.9557 -3.9564 -2.4002", "Al -0.9557 -2.045 0", "Al 0.9557 -3.9564 -4.8004"], "supercell, in primitive vectors": [[0, 2, 2], [-2, 2, -2], [-3, 0, -2]]}, "the jump's two sites, Å": [[0.9557, -2.045, -2.4002], [-0.9557, -2.045, -4.8004]], "the atom and its nearest at the start, from its first site": ["Al -0.015 0.011 -0.006", "Cu -0.962 2.05 1.188", "Cu -0.922 2.077 -1.205", "Cu 2.03 -0.956 -1.199", "Cu 2.036 -0.951 1.2", "Al -1.92 -1.892 -0.01", "Al 1.081 1.105 -2.4", "Al 1.086 1.093 2.396", "Al -0.014 -1.894 2.387", "Al -0.01 -1.9 -2.401", "Al -1.927 0.018 2.4", "Al -2.956 1.049 -0.095", "Al 1.097 3.014 0.006", "Al 3.001 1.09 -0.003", "Al 1.103 -3.011 0.011", "Cu -3.958 -0.947 1.185", "Cu -0.955 -3.94 -1.202", "Cu -0.925 2.075 -3.593", "Cu -0.961 -3.941 1.198", "Cu -0.957 2.048 3.593"], "the atom and its nearest at the top, from its first site": ["Al -0.955 -0.062 -1.199", "Cu -0.955 2.258 -1.2", "Al 0.119 -2.079 -2.474", "Al -2.032 -2.082 0.076", "Al 1.153 1.169 -2.411", "Al -3.067 1.176 0.002", "Cu -3.881 -0.931 -1.201", "Cu 1.971 -0.933 -1.198", "Cu -0.937 2.038 -3.561", "Cu -0.977 2.039 1.163", "Al -0.006 -0.004 -4.771", "Al -1.905 -0.004 2.373", "Al 1.099 -3.008 0.012", "Al -3.008 -3.008 -2.416", "Al 1.092 3.02 0.009", "Al -3.003 3.023 -2.402", "Cu -0.956 -3.997 -1.2", "Cu 2.057 -0.985 1.192", "Cu -3.969 -0.986 -3.592", "Cu -3.982 -0.952 1.21", "Cu 2.072 -0.954 -3.61"]}, "run_times": ["r²SCAN relaxation of the perfect crystal (6 atoms): 16 s on 8 vCPUs (AMD EPYC).", "r²SCAN relaxations and nudged elastic band in the DFT code (95 atoms): 1,664 s on 16 vCPUs (AMD EPYC).", "r²SCAN single points along a jump, with their models in local orbitals, in the DFT code (95 atoms): 2,220 s on 16 vCPUs (AMD EPYC).", "PBEsol stresses of the perfect crystal, for its volume, in the DFT code (6 atoms): 25 s on 8 vCPUs (AMD EPYC).", "PBEsol single points along a jump, with their models in local orbitals, in the DFT code (95 atoms): 4,594 s on 16 vCPUs (Intel Xeon Platinum 8259CL).", "RPBE stresses of the perfect crystal, for its volume, in the DFT code (6 atoms): 25 s on 8 vCPUs (AMD EPYC).", "RPBE single points along a jump, with their models in local orbitals, in the DFT code (95 atoms): 2,155 s on 16 vCPUs (Intel Xeon 6975P-C).", "LAK stresses of the perfect crystal, for its volume, in the DFT code (6 atoms): 29 s on 8 vCPUs (AMD EPYC).", "LAK single points along a jump, with their models in local orbitals, in the DFT code (95 atoms): 2,885 s on 16 vCPUs (Intel Xeon 6975P-C).", "r²SCAN residual resistivity in the DFT code (95 atoms): 197 s on 16 vCPUs (AMD EPYC)."]}